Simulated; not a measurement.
{"formula": "KLiBe2Cl6", "space_group": "R-3", "property": "band gap", "method": {"name": "HSE06, without phonons or spin–orbit coupling, but for the values that name the coupling", "program": "dft"}, "notes": ["HSE06's band edges were sought on its k-mesh, at points where the ground state's bands lie at or near their edges, and where its own levels pointed to a narrower gap. So a place that symmetry doesn't fix is usually taken from those bands, and is only rough.", "Coordinates of k are in the reciprocal axes of the conventional cell."], "values": {"band_gap_eV": 7.26, "gap_type": "indirect", "valence_top_at": "near k = (0.43, 0.14, 0)", "conduction_bottom_at": "Γ", "least_direct_gap_eV": 7.3, "least_direct_gap_at": "Γ", "band_gap_with_spin_orbit_eV": 7.26}, "structure": {"cell": {"a": 6.404, "c": 20.352}, "sites": [["K", "3a", 0, 0, 0], ["Li", "3b", 0, 0, 0.5], ["Be", "6c", 0, 0, 0.2378], ["Cl", "18f", 0.0142, 0.3896, 0.908]], "relaxed_in": "r²SCAN+rVV10", "starting_structure": "a calculated one from the Alexandria database"}, "ground_state": {"method": "r²SCAN+rVV10", "program": "dft", "energy_above_hull_meV_per_atom": 62, "band_gap_eV": 6.45, "magnetic_order": "none"}, "notes_on_the_results": {"notes": ["Spin–orbit coupling doesn't change the gap in r²SCAN on this structure, and so is taken not to change HSE06's."], "on_the_method": {"known_error": "In our tests on 19 halides to which it gave over 6 eV, HSE06 was 2 eV narrower than the measured gap on average."}}, "run_times": {"this_property": ["HSE06 single point with band energies (10 atoms, 25 k-points, bands at 4 k-points): 13 s on 16 vCPUs (Intel Xeon).", "r²SCAN single point, 2 runs (10 atoms): 4 s (50 k-points) and 6 s (196 k-points) on 4 vCPUs.", "r²SCAN single point with band energies, 2 runs (10 atoms, 50 k-points): 5 s (bands at 18 k-points) and 11 s (bands at 64 k-points) on 4 vCPUs (Intel Xeon).", "r²SCAN+SOC single point with band energies (10 atoms, 50 k-points, with a search for the band edges over many further k-points): 12 s on 16 vCPUs (Intel Xeon).", "Together these used 8.4 vCPU-minutes.", "Of these, the runs added for a study of the band edges with spin–orbit coupling (methods run: r²SCAN, r²SCAN+SOC) used 4.9 vCPU-minutes.", "A calculation may also rest on runs that weren't added for it."]}}